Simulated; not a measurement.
{"formula": "RbNpF6", "space_group": "R-3", "property": "electric field gradients and quadrupole couplings", "method": {"name": "r²SCAN+U (U = 1 eV on Np)", "program": "dft", "known_error": "In our tests on 74 crystals, none a known magnet or with a U, 83 quadrupole couplings lay typically 10% from the measured ones, but small ones can be far off, and in four salts with nearly degenerate d orbitals Fe's Mössbauer splittings were mostly 1.6 to 3 times too large."}, "notes": ["The gradients are for atoms at rest. Vzz is the tensor's principal value of largest size. A coupling is the size of eQVzz/h, for the isotope's tabulated quadrupole moment Q (Stone, IAEA, INDC(NDS)-0833, 2021).", "Spin–orbit coupling is left out, which can move the gradients at and beside Np. In our tests it moved some heavy elements' by next to nothing, and Bi's in Bi₂Se₃ by over half.", "The gradients are those of the magnetic state, whose order, uneven filling of the orbitals or slight distortion can give a site a gradient or an asymmetry that the structure's symmetry forbids. Where it makes a site's atoms differ, the largest is given. An NQR line leaves out the hyperfine field of that order, which would split it.", "The remaining notes are on the crystal's structure and ground state.", "The ground state's moments on neptunium are the spins alone, without the orbital moments that spin–orbit coupling brings. The real moments on neptunium, and their order, may be quite different, or they may vanish.", "With spin–orbit coupling a gap in r²SCAN+U is usually too narrow, so it needn't be nearer the real one than the gap without.", "r²SCAN+U can choose the wrong magnetic order, or give one to a crystal that really has none."], "caution": "The crystal's structure or ground state is in some doubt; see the notes after the results.", "structure": {"cell": {"a": 7.745, "c": 7.944}, "sites": [["Rb", "3a", 0, 0, 0], ["Np", "3b", 0, 0, 0.5], ["F", "18f", 0.051, 0.2343, 0.6572]], "relaxed_in": "r²SCAN+U (U = 1 eV on Np)", "starting_structure": "a calculated one from the Alexandria database"}, "values": {"sites": {"Rb": {"Vzz_1e21_V_per_m2": 4.57, "asymmetry": 0.12, "Vzz_axis": "at 87° to its shortest bond (to F)", "isotope": "87Rb", "quadrupole_coupling_size_MHz": 14.8, "highest_NQR_line_MHz": 7.4}, "Np": {"Vzz_1e21_V_per_m2": null}, "F": {"Vzz_1e21_V_per_m2": 5.24, "asymmetry": 0.08}}}, "ground_state": {"method": "r²SCAN+U", "program": "dft", "energy_above_hull_meV_per_atom": 0, "magnetic_order": "ferromagnetic", "kind_of_order_is_decided_in_this_method": false}, "notes_on_the_results": {"notes": ["In 10²¹ V/m², Vzz comes out as −23.7 (asymmetry 0.09) at Np. That isn't given as a value, since the f shell may be partly filled, and this calculation can't be relied on for which of its orbitals are filled.", "The remaining notes are on the crystal's structure and ground state.", "Learned potentials relaxed some other structures of this formula and put them higher, and DFT didn't calculate them, so one may still be lower.", "The magnetic order is undecided, since the lowest states are too close to rank with confidence.", "An order of the f orbitals strains the crystal by up to 2.6% and shifts atoms by up to 0.05 Å, which is averaged out in the structure that is given.", "The electrons with a U may settle in several states, and this is the lowest that a search found in this cell. An order of f orbitals can distort a crystal far more here than it really does."]}, "run_times": {"this_property": ["r²SCAN+U single point with electric field gradients (8 atoms, 320 k-points, spin-polarised): 19 s on 16 vCPUs (AMD EPYC)."]}}